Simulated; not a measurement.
{"material": "amorphous SiO₂/largely crystalline HfO₂ with an oxide layer of 75% Ba and 25% Gd", "family": "dipole layers between amorphous silica and largely crystalline hafnia", "design": {"dopant": "Gd", "codopant": "Ba", "share": 75}, "added_cations_1e14_per_cm2": {"Ba": 5.44, "Gd": 1.81}, "method": "Learned potentials made this structure. NEP89 quenched the two films, and PET-MAD relaxed them, and then, with every mass set to 25 u, melted the middle of the stack at 5000 K, held it at 3200 K for 4.5 ps, cooled it to 1400 K in 9 ps and then to 100 K, and relaxed it. r²SCAN in VASP at 420 eV (PAW, Γ point, dipole correction) then relaxed it for up to 12 steps, towards 0.12 eV/Å. Atoms tagged 0 stayed where the potentials put them, and those tagged 2 moved as one body. A threshold shift is the vacuum step of a blank, which is the same stack with a layer of HfO₂, less this stack's. The learned potential is poor for open 4f shells, so it melted Y in place of Gd, and only the DFT relaxation tells the two apart. There Gd is trivalent, with its 4f electrons held in the core, so their levels are left out of the gap. Our DFT code has no PAW file of Eu, Gd or Yb with 4f in the core, so VASP calculated these cells. The undoped ones are our DFT code's.", "check_against_measurements": "This method missed its check: for six elements, differences between mean shifts were 0.32 V off, where 0.25 was allowed and predicting no change gives 0.44. That supports a large change's direction, and not its size. The other quantities are unchecked. No measured shift was compared for Ba. Measured with Gd alone, in other stacks: about −0.35 V from a cap of unknown dose, though +0.11 V without the gate's silicon overlayer (Caraveo-Frescas et al., Applied Physics Letters, 2012).", "limits": "There is no silicon channel, gate metal or fixed charge, and the layer was put at the interface by hand. The potentials have no explicit long-range electrostatics. PET-MAD's energies favour large dipoles more than r²SCAN's do, so it probably exaggerates differences between layers. The slab's free faces can set its gap. The melt's height is fixed by an assumed volume for each oxide, which the added thickness mostly repeats.", "note": "This is one small glass. Its step scatters from glass to glass by 0.6 to 1.2 V, depending on the layer, so only the mean of many is a prediction. A state's shares are of its weight inside VASP's PAW spheres, and another division would give other shares.", "zero_of_the_shifts": "The blank only adds HfO₂ to HfO₂, which should shift nothing, yet its vacuum step lies 0.26 ± 0.05 V from that of the stack with no layer, for an unknown cause. So the zero of these shifts is unsure by about that much, and those from the blank were mostly more negative than the measured ones.", "threshold_shift_of_all_cells_V": {"mean": -1.005, "standard_error": 0.079, "cells": 126, "mean_from_the_stack_with_no_layer": -0.74}, "r2SCAN": {"vacuum_step_hafnia_less_silica_eV": -1.122, "slab_gap_eV": 3.79, "highest_filled_state_shares": {"O": 0.96, "Si": 0.01, "Hf": 0.0, "Ba": 0.03, "Gd": 0.01}, "lowest_empty_state_shares": {"O": 0.14, "Si": 0.0, "Hf": 0.86, "Ba": 0.0, "Gd": 0.0}, "threshold_shift_V": -0.784, "largest_force_left_eV_per_angstrom": 0.225, "dopants": {"Ba": {"effective_coordination_number": 5.47, "oxygen_bond_angstrom": 2.723, "share_of_its_oxygens_on_Si": 0.64, "share_of_its_oxygens_on_Hf": 0.36}, "Gd": {"effective_coordination_number": 4.72, "oxygen_bond_angstrom": 2.265, "share_of_its_oxygens_on_Si": 0.33, "share_of_its_oxygens_on_Hf": 0.67}}, "Si_O_Si_bridges": 42, "oxygens_on_one_Si": 12, "O_O_bonds": 0}, "structure_from_the_learned_potentials": {"cell_angstrom": [10.5, 10.5, 30.0], "elements": "O O O O O Si O Si O O O O Si O Si O Si O Si O O O O Si O Si Si Si O Si O O O Si O Si Si O Si Si O O Si O O Si O Si O O O O O O O Si Si O O O O Si O O O O O O Si O O Si O Hf O O O O Hf Hf O O Hf O O Hf O O Hf O Hf O O O O O Hf O Hf O O O O O O O Hf O O O Hf Hf Hf O O Hf O Hf Hf O O O Hf Hf Hf O O O O O O Hf Hf Hf O O Hf O O O O O O Hf O O O O Ba Gd O Ba Ba Ba Ba O O O O Gd Ba", "tags": "00010111010101100110000000010110111000000010110111001100010111111011110112222121121122112121222212112222122121122112121222111122211211121111121211111111111111111", "positions_angstrom": [[1.98, 3.914, 8.082], [7.871, 2.614, 8.2], [5.545, 5.747, 6.704], [5.316, 8.07, 10.629], [4.013, 0.08, 6.124], [0.443, 2.015, 12.288], [3.442, 5.21, 10.396], [0.941, 4.908, 11.809], [9.98, 6.447, 5.322], [5.796, 0.236, 14.714], [4.756, 4.007, 8.471], [5.254, 1.026, 9.941], [0.583, 4.335, 8.811], [7.127, 9.744, 9.879], [6.257, 7.522, 11.965], [0.914, 9.46, 9.061], [7.845, 2.907, 6.585], [1.369, 3.354, 12.083], [1.164, 10.135, 10.609], [8.814, 4.104, 6.063], [8.344, 1.584, 5.749], [6.611, 7.559, 8.381], [1.002, 4.284, 5.668], [5.262, 9.753, 6.74], [1.362, 9.98, 6.547], [8.335, 0.04, 6.272], [10.143, 5.045, 6.162], [6.674, 10.085, 13.532], [5.351, 8.254, 6.116], [5.743, 4.578, 12.549], [9.397, 2.537, 12.555], [2.798, 0.661, 8.375], [9.877, 5.04, 12.349], [6.71, 0.642, 10.603], [1.016, 1.236, 13.555], [9.176, 7.733, 5.96], [5.084, 4.227, 6.902], [10.095, 8.07, 7.257], [2.203, 3.553, 6.494], [0.196, 9.522, 7.612], [6.27, 3.27, 6.334], [4.989, 9.603, 8.327], [3.62, 1.042, 9.74], [9.394, 0.018, 7.527], [8.055, 1.505, 10.38], [4.241, 3.935, 10.023], [2.123, 1.965, 6.189], [2.861, 2.532, 17.06], [8.26, 9.966, 13.782], [5.464, 3.766, 11.152], [6.756, 10.362, 6.611], [8.835, 9.25, 5.343], [5.44, 6.183, 12.463], [6.384, 0.555, 12.192], [10.26, 2.956, 8.984], [2.582, 0.539, 6.776], [6.294, 7.138, 6.833], [2.826, 10.49, 10.735], [7.734, 7.048, 6.152], [1.76, 6.061, 12.512], [8.426, 3.989, 10.503], [8.698, 3.965, 12.103], [7.351, 4.303, 12.928], [5.99, 8.638, 13.135], [0.439, 1.062, 10.944], [10.331, 5.324, 7.765], [3.328, 2.562, 10.181], [0.774, 5.152, 10.183], [8.714, 2.726, 9.534], [4.904, 4.035, 13.808], [3.7, 4.014, 6.085], [6.021, 8.728, 9.315], [9.096, 0.142, 16.816], [1.796, 7.367, 23.15], [5.293, 0.684, 24.678], [0.045, 0.997, 22.852], [5.292, 3.491, 24.616], [9.291, 3.155, 16.461], [8.796, 2.117, 23.145], [1.926, 0.735, 19.143], [9.661, 4.482, 19.192], [1.793, 0.684, 24.673], [9.119, 1.771, 17.811], [0.75, 9.644, 18.606], [5.297, 8.744, 24.624], [5.296, 7.368, 23.155], [1.606, 4.696, 20.419], [0.196, 1.966, 19.004], [3.546, 10.033, 24.25], [1.938, 7.543, 21.002], [0.047, 10.035, 24.248], [6.85, 5.181, 19.051], [3.545, 0.998, 22.858], [8.796, 5.932, 24.675], [5.29, 5.93, 24.678], [7.049, 8.776, 22.673], [3.525, 8.915, 20.548], [0.045, 6.25, 22.856], [7.226, 8.846, 20.546], [5.314, 7.841, 20.944], [1.794, 5.931, 24.671], [3.545, 6.251, 22.855], [1.792, 3.491, 24.611], [7.044, 6.252, 22.863], [1.872, 3.716, 16.557], [3.538, 3.521, 22.661], [0.042, 4.78, 24.24], [0.314, 8.878, 15.194], [0.045, 8.771, 22.67], [7.049, 7.826, 18.809], [0.068, 3.322, 20.522], [3.541, 4.781, 24.242], [5.294, 2.116, 23.149], [8.792, 2.32, 21.017], [0.28, 5.584, 14.996], [7.046, 10.034, 24.254], [5.177, 2.546, 20.963], [1.794, 2.116, 23.142], [5.354, 6.508, 18.746], [1.798, 8.742, 24.619], [8.794, 3.492, 24.614], [0.04, 3.522, 22.657], [8.58, 6.184, 19.158], [3.425, 3.556, 20.494], [0.098, 8.903, 20.48], [8.922, 9.93, 20.256], [7.043, 3.525, 22.663], [7.045, 1.002, 22.864], [8.797, 8.743, 24.627], [0.039, 7.225, 19.308], [3.533, 7.706, 18.906], [7.043, 4.782, 24.247], [6.934, 1.872, 20.362], [2.03, 6.348, 19.311], [8.676, 7.363, 21.0], [8.8, 0.685, 24.675], [0.073, 4.824, 16.66], [1.849, 2.222, 20.979], [6.29, 0.067, 20.167], [7.215, 2.059, 18.406], [4.291, 2.5, 16.303], [3.554, 8.774, 22.668], [1.755, 10.062, 20.861], [8.796, 7.37, 23.156], [3.754, 10.408, 19.257], [2.165, 1.054, 17.045], [1.457, 6.305, 17.383], [9.111, 6.315, 17.216], [3.876, 1.676, 13.63], [9.983, 0.227, 14.82], [7.756, 7.27, 11.638], [5.433, 0.148, 17.293], [9.816, 7.563, 13.109], [2.938, 5.796, 14.921], [6.466, 4.135, 16.215], [3.122, 2.639, 18.716], [0.857, 8.968, 11.612], [5.079, 6.102, 16.899], [3.932, 5.264, 19.61], [0.025, 8.16, 17.134], [2.695, 7.408, 10.449]]}, "structure_after_r2SCAN": {"cell_angstrom": [10.5, 10.5, 30.0], "elements": "O O O O O Si O Si O O O O Si O Si O Si O Si O O O O Si O Si Si Si O Si O O O Si O Si Si O Si Si O O Si O O Si O Si O O O O O O O Si Si O O O O Si O O O O O O Si O O Si O Hf O O O O Hf Hf O O Hf O O Hf O O Hf O Hf O O O O O Hf O Hf O O O O O O O Hf O O O Hf Hf Hf O O Hf O Hf Hf O O O Hf Hf Hf O O O O O O Hf Hf Hf O O Hf O O O O O O Hf O O O O Ba Gd O Ba Ba Ba Ba O O O O Gd Ba", "tags": "00010111010101100110000000010110111000000010110111001100010111111011110112222121121122112121222212112222122121122112121222111122211211121111121211111111111111111", "positions_angstrom": [[1.98, 3.914, 8.082], [7.871, 2.614, 8.2], [5.545, 5.747, 6.704], [5.254, 8.101, 10.624], [4.013, 0.08, 6.124], [0.377, 2.041, 12.265], [3.404, 5.224, 10.375], [0.855, 4.947, 11.784], [9.98, 6.447, 5.322], [5.668, 0.265, 14.651], [4.756, 4.007, 8.471], [5.257, 1.046, 9.9], [0.583, 4.335, 8.811], [7.119, 9.732, 9.88], [6.204, 7.522, 11.933], [0.914, 9.46, 9.061], [7.845, 2.907, 6.585], [1.293, 3.395, 12.067], [1.156, 10.167, 10.6], [8.814, 4.104, 6.063], [8.344, 1.584, 5.749], [6.611, 7.559, 8.381], [1.002, 4.284, 5.668], [5.262, 9.753, 6.74], [1.362, 9.98, 6.547], [8.335, 0.04, 6.272], [10.143, 5.045, 6.162], [6.64, 10.131, 13.525], [5.351, 8.254, 6.116], [5.663, 4.592, 12.55], [9.342, 2.575, 12.543], [2.798, 0.661, 8.375], [9.789, 5.086, 12.266], [6.705, 0.64, 10.581], [0.99, 1.259, 13.509], [9.176, 7.733, 5.96], [5.084, 4.227, 6.902], [10.095, 8.07, 7.257], [2.203, 3.553, 6.494], [0.196, 9.522, 7.612], [6.27, 3.27, 6.334], [4.989, 9.603, 8.327], [3.623, 1.052, 9.73], [9.394, 0.018, 7.527], [8.07, 1.473, 10.364], [4.212, 3.952, 10.013], [2.123, 1.965, 6.189], [2.014, 2.409, 16.769], [8.226, 10.062, 13.781], [5.412, 3.773, 11.15], [6.756, 10.362, 6.611], [8.835, 9.25, 5.343], [5.386, 6.196, 12.438], [6.338, 0.561, 12.156], [10.26, 2.956, 8.984], [2.582, 0.539, 6.776], [6.294, 7.138, 6.833], [2.819, 10.522, 10.74], [7.734, 7.048, 6.152], [1.652, 6.099, 12.512], [8.362, 3.97, 10.481], [8.62, 3.993, 12.087], [7.268, 4.306, 12.908], [6.035, 8.638, 13.123], [0.413, 1.09, 10.916], [10.331, 5.324, 7.765], [3.314, 2.568, 10.177], [0.757, 5.182, 10.16], [8.712, 2.713, 9.534], [4.779, 4.034, 13.773], [3.7, 4.014, 6.085], [6.01, 8.719, 9.319], [8.563, -0.032, 16.662], [0.943, 7.291, 22.88], [4.441, 0.608, 24.408], [-0.807, 0.922, 22.582], [4.44, 3.415, 24.346], [8.605, 3.029, 16.258], [7.944, 2.041, 22.876], [1.082, 0.638, 18.93], [8.78, 4.377, 19.045], [0.941, 0.608, 24.403], [8.341, 1.621, 17.564], [-0.026, 9.502, 18.41], [4.444, 8.668, 24.354], [4.444, 7.292, 22.885], [0.772, 4.553, 20.164], [-0.652, 1.841, 18.806], [2.694, 9.957, 23.98], [1.082, 7.476, 20.77], [-0.805, 9.959, 23.978], [6.018, 5.091, 18.906], [2.692, 0.923, 22.588], [7.943, 5.856, 24.406], [4.438, 5.855, 24.408], [6.197, 8.7, 22.403], [2.673, 8.836, 20.29], [-0.807, 6.175, 22.586], [6.397, 8.758, 20.302], [4.473, 7.743, 20.681], [0.941, 5.855, 24.401], [2.692, 6.175, 22.586], [0.939, 3.415, 24.341], [6.192, 6.176, 22.593], [1.114, 3.666, 16.282], [2.686, 3.445, 22.391], [-0.81, 4.704, 23.97], [0.178, 8.829, 15.174], [-0.808, 8.695, 22.4], [6.226, 7.728, 18.586], [-0.778, 3.201, 20.286], [2.689, 4.705, 23.972], [4.442, 2.041, 22.879], [7.941, 2.211, 20.772], [-0.458, 5.689, 14.852], [6.194, 9.958, 23.984], [4.329, 2.426, 20.688], [0.942, 2.04, 22.872], [4.526, 6.426, 18.637], [0.946, 8.666, 24.349], [7.942, 3.417, 24.344], [-0.812, 3.446, 22.387], [7.76, 6.083, 18.954], [2.582, 3.421, 20.225], [-0.728, 8.809, 20.239], [8.086, 9.82, 20.022], [6.191, 3.449, 22.393], [6.193, 0.926, 22.594], [7.944, 8.667, 24.358], [-0.809, 7.12, 19.1], [2.688, 7.584, 18.709], [6.191, 4.706, 23.977], [6.097, 1.767, 20.119], [1.192, 6.232, 19.138], [7.818, 7.272, 20.767], [7.948, 0.609, 24.405], [-0.696, 4.763, 16.418], [1.021, 2.109, 20.725], [5.449, -0.039, 19.902], [6.435, 1.919, 18.167], [3.455, 2.251, 16.043], [2.702, 8.699, 22.398], [0.924, 9.99, 20.632], [7.944, 7.294, 22.886], [2.89, 10.295, 18.957], [1.112, 1.028, 16.75], [0.641, 6.148, 17.248], [8.272, 6.129, 17.017], [3.762, 1.685, 13.367], [10.028, 0.298, 14.929], [7.665, 7.231, 11.48], [4.74, -0.013, 17.071], [9.644, 7.674, 12.966], [2.333, 5.807, 15.016], [5.847, 4.077, 16.212], [2.266, 2.499, 18.437], [0.871, 9.005, 11.614], [4.324, 6.054, 16.78], [3.094, 5.14, 19.402], [-0.813, 8.075, 16.892], [2.664, 7.428, 10.475]]}, "run_times": ["melt and quench of 2 cells with the learned potential PET-MAD, 64 runs (161 atoms): 1,948 to 7,378 s each on 4 vCPUs (AMD EPYC, Intel Xeon).", "r²SCAN relaxation in VASP, 126 runs (161 atoms): 1,208 to 7,001 s each on 16 vCPUs (AMD EPYC, Intel Xeon).", "HSE06 single point in VASP, 4 runs (161 atoms): 1,937 to 2,268 s each on 16 vCPUs (AMD EPYC)."]}